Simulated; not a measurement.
{"formula": "Ca3TeS2", "space_group": "P-3m1", "property": "orbital make-up of the electronic states", "method": {"name": "r²SCAN+rVV10, with Löwdin's projections of the states", "program": "our DFT code", "known_error": "In our tests on 61 crystals, our DFT code and VASP agreed within 0.05 eV on a centre and 1 point on a share nine times in ten, but another choice of orbitals often changes a share by 10 to 60% of itself, and typically moves a centre by 0.1 eV, or by 0.3 for an early metal's d and 0.7 for a metal's p."}, "notes": ["Our DFT code projects the states on free atoms' orbitals, made orthogonal by Löwdin's method, and our own script averages over energy, so counts and shares are approximate.", "A shell's centre is the mean energy of the middle 80% of its filled states, over all its element's atoms, and its marks are the means around their 10% and 90% points. Its count includes its share of the bonds, so a formally empty shell has one too.", "Energies are from the valence-band top, and states are counted down to −17 eV. A shell may have gaps between its marks, so its centre is a mean and needn't be a level. Weight in a distant band can pull a mark far out, and the centre too.", "The shares of the highest filled and the lowest empty state are means over any states that are degenerate with them. Those within 0.3 eV can differ, since a flatter band nearby can outweigh that state.", "The rest of the states lies in shells that aren't named, such as most elements' outer s, or in no orbital, as between the atoms. Most metals' empty p shells aren't projected on, so their neighbours' counts and shares take in part of that weight.", "The empty d shell of Ca is projected on for the shares, and not for the counts.", "The d shell of Ca is wide enough to take in part of the neighbours' states, so its weight in the filled states can be too high.", "These states are calculated without spin–orbit coupling, which would split Te 5p.", "The remaining notes are on the crystal's structure and ground state.", "The gap in r²SCAN+rVV10 is typically 20 to 30% too narrow, by our tests.", "With spin–orbit coupling a gap in r²SCAN+rVV10 is usually too narrow, so it needn't be nearer the real one than the gap without."], "structure": {"cell": {"a": 4.16, "c": 10.266}, "sites": [["Ca", "1a", 0, 0, 0], ["Ca", "2d", "1/3", "2/3", 0.3102], ["Te", "1b", 0, 0, 0.5], ["S", "2d", "1/3", "2/3", 0.8445]], "relaxed_in": "r²SCAN+rVV10", "starting_structure": "a calculated one from the Open Quantum Materials Database"}, "values": {"filled_shells": {"Te 5s": {"electrons_per_atom": 1.8, "centre_eV": -10.23, "lower_mark_eV": -10.6, "upper_mark_eV": -9.9}, "Te 5p": {"electrons_per_atom": 5.4, "centre_eV": -1.75, "lower_mark_eV": -3.2, "upper_mark_eV": -0.6}, "S 3p": {"electrons_per_atom": 5.4, "centre_eV": -2.75, "lower_mark_eV": -3.7, "upper_mark_eV": -2.0}}, "shares_within_0.3_eV_of_the_valence_band_top_percent": {"Te 5p": 80, "Ca 3d": 14, "S 3p": 5, "the rest": 1}, "shares_within_0.3_eV_of_the_conduction_band_bottom_percent": {"Ca 3d": 91, "S 3p": 1, "Te 5p": 1, "the rest": 7}, "shares_of_the_highest_filled_state_percent": {"Te 5p": 80, "Ca 3d": 11, "S 3p": 9, "the rest": 1}, "shares_of_the_lowest_empty_state_percent": {"Ca 3d": 93, "the rest": 7}}, "ground_state": {"method": "r²SCAN+rVV10", "program": "our DFT code", "energy_above_hull_meV_per_atom": 46, "magnetic_order": "none"}, "run_times": {"this_property": ["Our DFT code, r²SCAN+rVV10 single point with density of states, 2 runs (6 atoms, 147 k-points, 1,350-point k-mesh for the density of states): 8 to 10 s each on 16 vCPUs (AMD EPYC).", "Of these, the runs added for the analysis of the shells (methods run: r²SCAN+rVV10) used 2.1 vCPU-minutes.", "Of these, the runs added for the analysis of the band edges (methods run: r²SCAN+rVV10) used 2.7 vCPU-minutes.", "A calculation may also rest on runs that weren't added for it."]}}